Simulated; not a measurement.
{"fragment": "SiCl2SiCl3", "formula": "Si2Cl5", "face": "TaSi₂(10-12)", "about": "Part of a network of reactions for the thermal atomic layer deposition of TaSi2 on itself. The slab was cut from the crystal at rev-vdW-DF2's lattice (a = 4.800, c = 6.586 Å), and is 7.6 Å thick, with its lowest 52% of atoms held and Si outermost. In rev-vdW-DF2 it had the lowest surface energy of 24 endings of 6 low-index faces that aren't polar, each in its smallest cell, at chemical potentials midway between those of the film's equilibria with its two neighbouring solids. In rev-vdW-DF2's tests of this slab with Cl, CO and an adatom, a finer k-mesh than the energies' moved an energy of adsorption by up to 0.009 eV (0.6%), a wider cell (where the site was the same) by 0.01 eV (0.7%), and more held layers by 0.06 eV (3.8%), where the percentages are of those energies' mean size.", "method": "Plane-wave PAW DFT. rev-vdW-DF2 made the structures and vibrations, from starts that learned potentials proposed, and r²SCAN+rVV10, optB88-vdW and RPBE are single points on those structures. optB88-vdW is close kin to rev-vdW-DF2, so their agreement shows little, and RPBE has no dispersion, so it binds large fragments too weakly. A star marks what is adsorbed. Each fragment is alone in its cell on a clean face, where a film that grows is crowded and rough. Energies are electronic, with no zero-point energy unless they say so. The slab is Ta27Si60, with its lowest 45 atoms held, in a cell of 1.53 nm² by 25 Å, with a dipole correction. Its k-mesh is 2×2 shifted for structures and 3×3 shifted for energies, which are extrapolated from a Gaussian smearing of 0.2 eV. Each energy had a search for lower electronic states. rev-vdW-DF2's also tested for a magnet, and the other methods have spin only where it found one. Free molecules and solids were relaxed in rev-vdW-DF2 too, in cells and meshes of their own, and each method has one cutoff for them and the slab. Atoms count as bonded within 1.22 times the sum of their covalent radii plus 0.1 Å, and hollows of different stacking aren't told apart. Wavenumbers are with the slab held still, so by the reduced mass the stretch of a bond to one of its atoms is too low, by up to about half where that atom is much the lighter.", "search": "The learned potential PET-MAD relaxed 112 starts, which were made by docking it at random sites. It then tried 96 changes to the lowest. Another learned potential relaxed 144 more starts. DFT relaxed 5 of the proposed structures.", "known_errors": ["Against 9 binding energies of H, O and small molecules on Ru, Rh and Ir, derived from measurements, the mean absolute error was 0.33 eV (29% of the mean size) in rev-vdW-DF2, 0.49 (43%) in r²SCAN+rVV10, 0.33 (29%) in optB88-vdW and 0.29 (25%) in RPBE. In rev-vdW-DF2, all of them were too strong. RPBE's error is mostly that of NH₃ and two alkanes, which it binds too weakly or not at all. In rev-vdW-DF2, 7 differences between them of over 0.2 eV (0.61 on average) were 25% off, and 100% had the right sign. So rev-vdW-DF2 missed our pass mark (0.2 eV and 25%, with differences under 50% off and 85% right in sign). Trends between faces are barely tested. No measured case had a halogen, a precursor or a large ligand, or was on Mo or a compound.", "A random 75 early fragments were searched again, about three times as hard and from another seed. In rev-vdW-DF2 that found a state over 0.1 eV lower (3% of a mean formation energy) in 6 of them, by at most 0.8 eV. The larger ones among them had had about 50 to 65 starts on PET-MAD, where later ones have 112."], "first_starts_that_became_something_else_on_PET-MAD": {"SiCl3SiCl* + Cl*": 13, "SiCl3Si* + 2 Cl*": 8, "SiCl2SiCl2* + Cl*": 8, "SiCl2SiCl* + 2 Cl*": 5, "others": 1}, "formation_energy_eV": {"reaction": "5 HCl(g) + 2 SiH4(g) → SiCl2SiCl3* + 6.5 H2(g)", "rev-vdW-DF2": -5.17, "r²SCAN+rVV10": -5.25, "optB88-vdW": -5.35, "RPBE": -3.34, "range": "2.01 eV, 42% of their mean size (0.18 eV without RPBE)", "signs": "agree"}, "in_rev-vdW-DF2": {"bonded": "Si to 1 Si and 1 Ta", "bonds_to_the_slab_Å": {"Si2–Ta(s)": [2.63], "Si2–Si(s)": [2.93]}, "own_bonds_Å": {"Cl1–Si2": 2.15, "Si2–Cl3": 2.1, "Si2–Si4": 2.37, "Si4–Cl5": 2.11, "Si4–Cl6": 2.07, "Si4–Cl7": 2.05}, "bader_charge_e": -0.49, "bader_charges_e": {"Cl1": -0.72, "Si2": 1.26, "Cl3": -0.74, "Si4": 1.86, "Cl5": -0.7, "Cl6": -0.74, "Cl7": -0.71}, "work_function_eV": {"clean": 4.94, "with_it": 5.33}, "d_band_centre_of_the_bonded_atoms_when_clean_eV": 0.62, "largest_move_of_a_slab_atom_Å": 0.11, "wavenumbers_cm-1": "20 25 32 40 55 72 90 99 110 119 139 169 185 197 243 343 418 473 482 534 566", "poses_and_their_eV_above_it_on_the_structures_mesh": [["Si to 1 Si and 1 Ta", 0.0], ["Si to 1 Ta", 0.02], ["Si to 1 Ta; Cl to 1 Ta", 0.24]], "structure_Å": "Cl1 0.00 0.00 2.62; Si2 0.79 1.84 1.86; Cl3 -0.37 3.32 2.81; Si4 2.70 1.76 3.25; Cl5 3.76 0.02 2.68; Cl6 4.00 3.34 2.94; Cl7 2.36 1.59 5.26; Ta(s) 1.17 2.03 -0.74; Si(s) -1.15 0.85 -0.10"}, "run_times": ["a search for a fragment's poses with the learned potential PET-MAD (94 atoms): 609 s on 16 vCPUs (AMD EPYC).", "relaxations with a learned potential, and not DFT (94 atoms): 7 s on one shared H100.", "rev-vdW-DF2 relaxation of a slab, 6 runs (87 to 94 atoms): 36 to 375 s each on 16 vCPUs (AMD EPYC, Intel Xeon).", "rev-vdW-DF2 single point on a slab, with a search for lower electronic states, 4 runs (87 to 94 atoms): 24 to 576 s each on 16 vCPUs (AMD EPYC).", "r²SCAN+rVV10 single point on a slab, with a search for lower electronic states, 2 runs (87 to 94 atoms): 135 to 305 s each on 16 vCPUs (AMD EPYC).", "optB88-vdW single point on a slab, with a search for lower electronic states, 2 runs (87 to 94 atoms): 43 to 104 s each on 16 vCPUs (AMD EPYC).", "RPBE single point on a slab, with a search for lower electronic states, 2 runs (87 to 94 atoms): 48 to 101 s each on 16 vCPUs (AMD EPYC).", "rev-vdW-DF2 force constants of an adsorbate by finite differences in the DFT code, 2 runs (94 atoms): 433 to 733 s each on 16 vCPUs (AMD EPYC)."]}